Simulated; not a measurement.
{"formula": "K4Y3SbSe8", "space_group": "R-3m", "property": "Mössbauer parameters", "of": {"nucleus": "121Sb"}, "method": {"name": "r²SCAN+rVV10", "program": "dft", "known_error": "In our tests its isomer shifts missed 16 measured ones by 0.5 mm/s on average, and its quadrupole couplings missed 83 measured ones of various elements, three of them Sb's, by 10% in the median."}, "notes": ["The parameters are for atoms at rest. Velocities are for the γ ray of 37.13 keV. The coupling is eQVzz, for the ground level's tabulated quadrupole moment Q of −543 mb (Stone, IAEA, INDC(NDS)-0833, 2021).", "The isomer shift is against InSb, from the density at the nucleus by a straight line that is fitted to the measured shifts of 16 sites. In our tests that line put InSb itself at +0.47 mm/s, and not at zero. How well it ranks similar crystals hasn't been tested.", "Spin–orbit coupling is left out, which can move the gradients at and beside Sb. In our tests it moved some heavy elements' by next to nothing, and Bi's in Bi₂Se₃ by over half.", "The remaining notes are on the crystal's structure and ground state.", "The gap in r²SCAN+rVV10 is typically 20 to 30% too narrow, by our tests."], "values": {"sites": {"Sb": {"isomer_shift_mm_per_s": -8.27, "quadrupole_coupling_mm_per_s": 1.11, "Vzz_1e21_V_per_m2": -2.53, "asymmetry": 0, "Vzz_axis": "along c"}}}, "structure": {"cell": {"a": 8.372, "c": 22.639}, "sites": [["K", "3a", 0, 0, 0], ["K", "9e", 0.5, 0, 0], ["Y", "9d", 0.5, 0, 0.5], ["Sb", "3b", 0, 0, 0.5], ["Se", "6c", 0, 0, 0.2361], ["Se", "18h", 0.1662, 0.8338, 0.0974]], "relaxed_in": "r²SCAN+rVV10", "starting_structure": "a calculated one from the Alexandria database"}, "ground_state": {"method": "r²SCAN+rVV10", "program": "dft", "energy_above_hull_meV_per_atom": 5, "magnetic_order": "none"}, "notes_on_the_results": {"notes": ["By Löwdin's projections, Sb's valence shell holds 1.95 s and 2.31 p electrons, of which the p orbital along the axis of Vzz holds 0.80 electrons, and the two across it 0.76 each on average. These counts move charge from anions to cations, so they compare only between sites with like neighbours, and to about 0.03 electron. In our tests an imbalance of under 0.2 electron followed the gradient poorly. In a few test crystals an s electron was worth about −19 mm/s of shift, and a p electron +1."]}, "run_times": {"this_property": ["r²SCAN+rVV10 single point with electric field gradients (16 atoms, 108 k-points): 43 s on 4 vCPUs (Intel Xeon).", "r²SCAN+rVV10 single point (16 atoms, 108 k-points): 52 s on 4 vCPUs (Intel Xeon).", "Together these used 6.3 vCPU-minutes."]}}